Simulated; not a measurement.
{"formula": "KBeScTe3", "space_group": "Cmcm", "property": "electric field gradients and quadrupole couplings", "method": {"name": "r²SCAN+rVV10", "program": "dft", "known_error": "In our tests on 74 crystals, 83 quadrupole couplings of various elements lay typically 10% from the measured ones, and within 25% four times in five, though small ones can be far off."}, "notes": ["The gradients are for atoms at rest. Vzz is the tensor's principal value of largest size. A coupling is the size of eQVzz/h, for the isotope's tabulated quadrupole moment Q (Stone, IAEA, INDC(NDS)-0833, 2021). A site's number counts its element's sites in the structure's order.", "Spin–orbit coupling is left out, which can move the gradients at and beside Te. In our tests it moved some heavy elements' by next to nothing, and Bi's in Bi₂Se₃ by over half.", "The remaining notes are on the crystal's structure and ground state.", "Without spin–orbit coupling, a narrow gap in r²SCAN+rVV10 of a compound of Sb, Te, Hg or Tl can be too wide as well as too narrow.", "With spin–orbit coupling a gap in r²SCAN+rVV10 is usually too narrow, so it needn't be nearer the real one than the gap without."], "caution": "Some of these results are doubtful; see the notes after them.", "structure": {"cell": {"a": 4.128, "b": 15.39, "c": 11.056}, "sites": [["K", "4c", 0, 0.2538, 0.25], ["Be", "4c", 0, 0.5367, 0.25], ["Sc", "4a", 0, 0, 0], ["Te", "4c", 0, 0.9381, 0.25], ["Te", "8f", 0, 0.3749, 0.565]], "relaxed_in": "r²SCAN+rVV10", "starting_structure": "a calculated one from the Open Quantum Materials Database"}, "values": {"sites": {"K": {"Vzz_1e21_V_per_m2": -0.26, "asymmetry": 0.53, "isotope": "39K", "quadrupole_coupling_size_MHz": 0.381, "highest_NQR_line_MHz": 0.199}, "Be": {"Vzz_1e21_V_per_m2": 0.182, "asymmetry": 0.97, "isotope": "9Be", "quadrupole_coupling_size_MHz": 0.233, "highest_NQR_line_MHz": 0.134}, "Sc": {"Vzz_1e21_V_per_m2": 1.88, "asymmetry": 0.42, "Vzz_axis": "towards a neighbouring Te", "isotope": "45Sc", "quadrupole_coupling_size_MHz": 9.99, "highest_NQR_line_MHz": 2.1}, "Te1": {"Vzz_1e21_V_per_m2": 12.6, "asymmetry": 0.02}, "Te2": {"Vzz_1e21_V_per_m2": 14.1, "asymmetry": 0.08}}}, "ground_state": {"method": "r²SCAN+rVV10", "program": "dft", "energy_above_hull_meV_per_atom": 23, "magnetic_order": "none"}, "notes_on_the_results": {"notes": ["Where the asymmetry is near 1, Vzz's sign and axis say little."]}, "run_times": {"this_property": ["r²SCAN+rVV10 single point with electric field gradients (12 atoms, 120 k-points): 14 s on 4 vCPUs (AMD EPYC)."]}}